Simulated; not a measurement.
{"material": "amorphous SiO₂/largely crystalline HfO₂ with an oxide layer of Ba, at 10.9×10¹⁴ cations/cm²", "family": "thinner and thicker dipole layers between amorphous silica and largely crystalline hafnia", "design": {"dopant": "Ba", "codopant": null, "share": 50, "cations": 12}, "added_cations_1e14_per_cm2": {"Ba": 10.88}, "method": "Learned potentials made this structure. NEP89 quenched the two films, and PET-MAD relaxed them, and then, with every mass set to 25 u, melted the middle of the stack at 5000 K, held it at 3200 K for 4.5 ps, cooled it to 1400 K in 9 ps and then to 100 K, and relaxed it. r²SCAN at 500 eV (PAW, Γ point, dipole correction) then relaxed it for up to 12 steps, towards 0.12 eV/Å. Atoms tagged 0 stayed where the potentials put them, and those tagged 2 moved as one body. The undoped stacks' and crystalline oxides' values were calculated beforehand in the DFT code, with the same PAW files. A threshold shift is the vacuum step of a blank, which is the same stack with a layer of HfO₂, less this stack's. The blank's layer has as many cations as this one. What HSE06 adds to the blank is taken from a blank with eight. No cell was tested for whether bonds still join the silica to the hafnia.", "check_against_measurements": "At this dose the method failed its check. With La, Al and Y, mean shifts from the blank were 0.37 V off, where predicting no shift gives 0.29, though the three came out in the measured order. From the stack with no layer, which wasn't the check's zero, they were 0.20 V off. The measured values were interpolated or scaled from other doses, and the other elements and quantities are unchecked at this one. No measured shift was compared for Ba.", "limits": "There is no silicon channel, gate metal or fixed charge, and the layer was put at the interface by hand. The potentials have no explicit long-range electrostatics. PET-MAD's energies favour large dipoles more than r²SCAN's do, so it probably exaggerates differences between layers. The slab's free faces can set its gap. The melt's height is fixed by an assumed volume for each oxide, which the added thickness mostly repeats.", "note": "This is one small glass. Its step scatters from glass to glass by 0.6 to 1.2 V, depending on the layer, so only the mean of many is a prediction. A state's shares are as the DFT code divides it among the atoms, and another division would give other shares.", "zero_of_the_shifts": "The blank only adds HfO₂ to HfO₂, which should shift nothing, yet its vacuum step lies 0.41 ± 0.05 V from that of the stack with no layer, for an unknown cause. So the zero of these shifts is unsure by about that much, and those from the blank were mostly more negative than the measured ones.", "threshold_shift_of_all_cells_V": {"mean": -1.905, "standard_error": 0.092, "cells": 128, "mean_from_the_stack_with_no_layer": -1.495}, "r2SCAN": {"vacuum_step_hafnia_less_silica_eV": -0.454, "slab_gap_eV": 3.088, "highest_filled_state_shares": {"Si": 0.01, "O": 0.88, "Hf": 0.0, "Ba": 0.11}, "lowest_empty_state_shares": {"Si": 0.41, "O": 0.56, "Hf": 0.0, "Ba": 0.03}, "threshold_shift_V": -1.266, "largest_force_left_eV_per_angstrom": 0.115, "dopants": {"Ba": {"effective_coordination_number": 5.18, "oxygen_bond_angstrom": 2.653, "share_of_its_oxygens_on_Si": 0.57, "share_of_its_oxygens_on_Hf": 0.38}}, "Si_O_Si_bridges": 41, "oxygens_on_one_Si": 13, "O_O_bonds": 0}, "structure_from_the_learned_potentials": {"cell_angstrom": [10.5, 10.5, 32.0], "elements": "Si O O Si Si O O O O Si O O O Si O Si O Si O O O O Si O Si Si Si Si O O Si O O O Si Si Si Si O O O O Si O O O Si O O O O O O O O Si O O O O O O O O O Si O Si O Si O Si O O O Hf O O Hf O Hf Hf Hf O O Hf Hf O Hf O O O Hf O Hf O O O O O Hf Hf O O Hf O Hf O O O O O O Hf Hf O O Hf O O O O O Hf O Hf O O O Hf O Hf O O O Hf Hf O O Hf O O O O O O Ba O O Ba Ba Ba Ba Ba O Ba O Ba O O O Ba Ba Ba O O Ba O", "tags": "011110101110101011011100011100110011010010000101001111111101111000100001212211212121211222211211112122212211112111122122121122222212211212112121111111111111111111111111", "positions_angstrom": [[6.169, 8.598, 8.782], [0.309, 9.987, 12.588], [9.795, 3.452, 9.706], [10.458, 8.519, 11.964], [9.016, 4.92, 15.341], [3.147, 6.063, 7.023], [5.44, 0.028, 14.043], [7.966, 6.501, 6.28], [5.624, 8.089, 10.25], [8.179, 7.24, 13.727], [8.292, 5.62, 14.009], [3.481, 0.656, 8.443], [7.925, 4.469, 16.427], [1.668, 5.991, 7.713], [9.671, 7.654, 13.088], [1.436, 3.488, 6.414], [2.798, 10.115, 13.53], [1.256, 10.32, 13.939], [7.749, 8.847, 8.974], [1.727, 3.728, 14.82], [4.897, 1.298, 10.486], [1.363, 7.727, 11.635], [9.06, 3.06, 6.76], [9.16, 4.525, 7.404], [2.323, 1.757, 8.63], [9.404, 5.052, 9.896], [3.956, 4.983, 12.323], [1.553, 6.377, 10.748], [2.502, 4.258, 5.401], [5.231, 5.897, 5.623], [9.322, 8.505, 9.026], [8.01, 5.33, 10.486], [0.892, 1.212, 9.152], [1.892, 6.64, 9.193], [5.635, 7.506, 11.792], [0.58, 2.693, 15.334], [6.396, 6.218, 6.767], [4.253, 9.44, 13.936], [6.425, 4.864, 7.704], [9.197, 1.808, 7.793], [7.121, 7.536, 12.458], [5.918, 7.503, 7.623], [6.14, 3.351, 7.127], [2.119, 2.193, 7.078], [5.834, 2.175, 8.197], [2.996, 2.879, 9.602], [3.899, 4.96, 6.05], [4.616, 8.44, 12.618], [10.445, 3.09, 5.819], [4.702, 3.563, 6.378], [0.852, 9.327, 15.105], [2.355, 1.758, 11.885], [0.158, 5.559, 10.773], [9.722, 3.464, 14.787], [5.154, 5.946, 11.828], [3.548, 2.268, 11.043], [4.379, 3.508, 11.778], [8.984, 1.113, 10.424], [7.493, 2.953, 6.245], [2.588, 5.477, 11.6], [9.55, 8.56, 10.662], [10.336, 9.178, 8.108], [0.775, 1.339, 14.404], [9.209, 6.753, 8.611], [0.376, 6.528, 6.792], [5.028, 0.92, 8.861], [0.513, 2.343, 16.88], [9.854, 1.72, 9.275], [5.696, 10.062, 8.361], [9.309, 6.097, 7.163], [1.32, 4.409, 7.774], [3.165, 4.332, 15.371], [7.394, 10.117, 24.781], [5.68, 8.717, 18.92], [2.14, 2.382, 26.547], [5.645, 3.753, 25.072], [9.285, 6.247, 22.757], [2.16, 8.776, 22.92], [3.896, 6.336, 26.174], [3.63, 8.358, 20.739], [2.144, 3.752, 25.074], [5.673, 9.451, 20.713], [9.144, 9.003, 25.074], [9.134, 10.472, 19.016], [5.647, 5.191, 26.598], [7.313, 1.871, 22.478], [0.424, 7.468, 22.396], [7.393, 7.591, 24.59], [0.396, 6.338, 26.174], [0.391, 7.59, 24.59], [9.144, 7.633, 26.548], [4.207, 5.747, 21.523], [2.327, 9.952, 20.85], [5.646, 10.441, 26.597], [2.193, 4.737, 21.3], [5.654, 0.885, 22.992], [9.143, 3.429, 22.955], [9.333, 0.981, 22.11], [2.141, 7.631, 26.55], [9.142, 8.772, 22.908], [2.143, 9.002, 25.076], [7.396, 6.338, 26.174], [3.889, 7.59, 24.591], [7.127, 0.362, 20.944], [0.394, 1.089, 26.172], [0.394, 10.116, 24.784], [0.41, 2.203, 22.513], [8.915, 4.838, 19.368], [2.23, 0.119, 19.055], [0.428, 3.434, 20.953], [0.39, 2.34, 24.588], [5.66, 8.325, 22.63], [2.172, 3.429, 22.969], [9.204, 4.76, 21.306], [7.606, 7.373, 22.515], [9.144, 10.441, 26.598], [3.888, 2.34, 24.588], [5.674, 4.415, 20.977], [0.396, 4.867, 24.785], [2.145, 10.44, 26.598], [4.229, 0.391, 20.919], [5.642, 2.383, 26.543], [0.433, 5.98, 20.919], [3.714, 7.397, 22.522], [2.147, 5.19, 26.599], [3.895, 1.089, 26.172], [9.141, 2.383, 26.544], [3.894, 4.866, 24.784], [5.642, 7.632, 26.546], [9.144, 3.754, 25.072], [3.965, 3.152, 20.926], [7.395, 1.089, 26.171], [3.894, 10.116, 24.784], [2.01, 0.983, 22.162], [2.062, 6.241, 22.748], [5.644, 9.004, 25.073], [4.009, 1.892, 22.482], [7.39, 2.342, 24.587], [5.651, 3.43, 22.937], [9.0, 9.89, 20.844], [9.145, 5.191, 26.598], [7.184, 5.708, 21.498], [7.395, 4.868, 24.782], [0.426, 8.956, 20.886], [2.829, 5.57, 16.333], [5.682, 4.865, 19.057], [7.376, 10.387, 12.168], [7.801, 8.14, 14.964], [4.05, 8.545, 15.254], [6.888, 3.234, 10.883], [6.339, 2.656, 14.991], [6.206, 9.573, 16.482], [10.38, 2.612, 12.259], [0.486, 10.232, 17.439], [3.791, 4.976, 13.925], [1.679, 7.042, 14.591], [7.342, 3.123, 20.92], [3.981, 2.194, 18.414], [7.763, 2.142, 12.834], [4.058, 3.199, 15.987], [2.569, 4.884, 19.397], [0.572, 4.72, 18.067], [7.526, 6.45, 18.294], [8.05, 2.366, 18.519], [6.192, 1.453, 17.226], [7.683, 8.315, 20.733], [3.902, 6.726, 18.469], [10.16, 5.89, 15.906]]}, "structure_after_r2SCAN": {"cell_angstrom": [10.5, 10.5, 32.0], "elements": "Si O O Si Si O O O O Si O O O Si O Si O Si O O O O Si O Si Si Si Si O O Si O O O Si Si Si Si O O O O Si O O O Si O O O O O O O O Si O O O O O O O O O Si O Si O Si O Si O O O Hf O O Hf O Hf Hf Hf O O Hf Hf O Hf O O O Hf O Hf O O O O O Hf Hf O O Hf O Hf O O O O O O Hf Hf O O Hf O O O O O Hf O Hf O O O Hf O Hf O O O Hf Hf O O Hf O O O O O O Ba O O Ba Ba Ba Ba Ba O Ba O Ba O O O Ba Ba Ba O O Ba O", "tags": "011110101110101011011100011100110011010010000101001111111101111000100001212211212121211222211211112122212211112111122122121122222212211212112121111111111111111111111111", "positions_angstrom": [[6.169, 8.598, 8.782], [0.54, 10.047, 12.435], [9.858, 3.419, 9.714], [10.64, 8.578, 11.843], [9.417, 4.9, 15.342], [3.147, 6.063, 7.023], [5.681, -0.036, 14.084], [7.966, 6.501, 6.28], [5.665, 8.077, 10.255], [8.401, 7.124, 13.574], [8.875, 5.582, 13.902], [3.481, 0.656, 8.443], [8.18, 4.506, 16.262], [1.668, 5.991, 7.713], [9.774, 7.808, 12.958], [1.436, 3.488, 6.414], [3.057, 10.11, 13.384], [1.507, 10.306, 13.783], [7.749, 8.847, 8.974], [2.192, 3.604, 15.141], [4.914, 1.283, 10.475], [1.504, 7.692, 11.615], [9.06, 3.06, 6.76], [9.16, 4.525, 7.404], [2.323, 1.757, 8.63], [9.417, 5.002, 9.897], [4.029, 4.938, 12.27], [1.592, 6.323, 10.749], [2.502, 4.258, 5.401], [5.231, 5.897, 5.623], [9.33, 8.518, 8.927], [7.985, 5.183, 10.425], [0.892, 1.212, 9.152], [1.892, 6.64, 9.193], [5.778, 7.417, 11.758], [0.961, 2.574, 15.388], [6.396, 6.218, 6.767], [4.457, 9.434, 13.941], [6.425, 4.864, 7.704], [9.197, 1.808, 7.793], [7.305, 7.277, 12.308], [5.918, 7.503, 7.623], [6.14, 3.351, 7.127], [2.119, 2.193, 7.078], [5.834, 2.175, 8.197], [3.007, 2.876, 9.596], [3.899, 4.96, 6.05], [4.887, 8.348, 12.719], [10.445, 3.09, 5.819], [4.702, 3.563, 6.378], [1.07, 9.277, 14.907], [2.425, 1.736, 11.881], [0.155, 5.569, 10.769], [10.16, 3.441, 14.842], [5.172, 5.912, 11.711], [3.597, 2.249, 11.019], [4.453, 3.473, 11.723], [8.977, 1.08, 10.403], [7.493, 2.953, 6.245], [2.599, 5.38, 11.609], [9.761, 8.616, 10.518], [10.237, 9.167, 7.889], [1.109, 1.322, 14.326], [9.209, 6.753, 8.611], [0.376, 6.528, 6.792], [5.028, 0.92, 8.861], [0.869, 2.075, 16.892], [9.854, 1.72, 9.275], [5.696, 10.062, 8.361], [9.309, 6.097, 7.163], [1.32, 4.409, 7.774], [3.669, 4.293, 15.424], [8.663, 9.167, 24.744], [6.892, 7.935, 18.928], [3.409, 1.432, 26.51], [6.913, 2.803, 25.034], [10.504, 5.345, 22.662], [3.418, 7.86, 22.883], [5.165, 5.387, 26.137], [4.863, 7.491, 20.682], [3.413, 2.802, 25.037], [6.932, 8.672, 20.723], [10.412, 8.053, 25.037], [10.571, 9.77, 19.016], [6.916, 4.241, 26.561], [8.588, 0.978, 22.444], [1.668, 6.568, 22.342], [8.662, 6.641, 24.553], [1.665, 5.388, 26.137], [1.66, 6.64, 24.553], [10.413, 6.683, 26.51], [5.419, 4.899, 21.375], [3.563, 9.068, 20.722], [6.915, 9.492, 26.56], [3.401, 3.83, 21.243], [6.924, -0.06, 22.864], [10.403, 2.528, 22.936], [10.581, 0.08, 22.119], [3.41, 6.682, 26.512], [10.42, 7.867, 22.878], [3.412, 8.052, 25.038], [8.665, 5.388, 26.136], [5.158, 6.64, 24.554], [8.412, -0.416, 20.792], [1.663, 0.139, 26.135], [1.663, 9.166, 24.747], [1.663, 1.312, 22.488], [10.034, 3.98, 19.323], [3.473, -0.744, 18.937], [1.637, 2.56, 20.936], [1.659, 1.39, 24.551], [6.907, 7.462, 22.603], [3.41, 2.524, 22.927], [10.386, 3.84, 21.255], [8.859, 6.531, 22.471], [10.413, 9.491, 26.56], [5.156, 1.39, 24.551], [6.902, 3.54, 21.001], [1.665, 3.917, 24.748], [3.414, 9.49, 26.561], [5.44, -0.45, 20.848], [6.91, 1.433, 26.506], [1.659, 5.118, 20.819], [4.956, 6.522, 22.461], [3.416, 4.24, 26.562], [5.163, 0.139, 26.135], [10.41, 1.433, 26.506], [5.163, 3.916, 24.747], [6.911, 6.682, 26.509], [10.413, 2.804, 25.035], [5.15, 2.304, 20.945], [8.664, 0.139, 26.133], [5.162, 9.166, 24.747], [3.229, 0.083, 22.064], [3.31, 5.332, 22.667], [6.912, 8.054, 25.036], [5.239, 0.969, 22.438], [8.658, 1.392, 24.55], [6.898, 2.485, 22.893], [10.302, 9.068, 20.778], [10.414, 4.242, 26.56], [8.349, 4.918, 21.415], [8.664, 3.919, 24.745], [1.68, 8.063, 20.846], [3.426, 5.573, 16.368], [6.838, 3.765, 19.065], [7.678, 10.19, 12.414], [7.872, 7.983, 14.777], [4.085, 8.627, 15.28], [7.007, 3.028, 10.998], [6.935, 2.396, 15.192], [6.42, 9.053, 16.559], [10.495, 2.585, 12.275], [1.733, 10.038, 17.249], [3.97, 4.934, 13.876], [1.979, 6.961, 14.655], [8.666, 2.326, 20.964], [4.96, 1.684, 18.452], [8.068, 2.024, 12.928], [4.685, 3.244, 16.015], [3.692, 3.919, 19.284], [1.592, 4.459, 18.095], [8.644, 5.846, 18.462], [9.042, 1.539, 18.536], [7.019, 0.864, 17.192], [8.948, 7.529, 20.705], [5.161, 5.723, 18.486], [10.532, 5.79, 16.091]]}, "run_times": ["melt and quench of 2 cells with the learned potential PET-MAD, 64 runs (168 atoms): 2,013 to 5,289 s each on 4 vCPUs (AMD EPYC, Intel Xeon).", "r²SCAN relaxation, 127 runs (168 atoms): 137 to 1,746 s each on 16 vCPUs (AMD EPYC, Intel Xeon).", "HSE06 single point, 4 runs (168 atoms): 495 to 1,125 s each on 16 vCPUs (AMD EPYC, Intel Xeon).", "r²SCAN relaxation (168 atoms): 643 s on 16 vCPUs (AMD EPYC)."]}